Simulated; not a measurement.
{"formula": "Ba2CrS4", "space_group": "Pnma", "property": "relaxed structure and formation energy", "method": {"name": "r²SCAN+rVV10", "program": "dft", "known_error": "On compounds with a large volume per atom in our tests, it missed measured formation enthalpies by 0.06 eV per atom and volumes by 1.7% on average. Its competing phases and elements may have used any of our builds. Put on one zero, their energies agreed within 0.13 meV per atom in nine of ten, but about one magnetic run in fifty ended in another state."}, "notes": ["A learned potential took the relaxation's first steps, and DFT finished it. No distortion of lower symmetry was looked for, except any that an order of spins or orbitals brings, so the crystal may be unstable against one.", "The hull is built from a list of measured and predicted phases of these elements, in the same method. Most of those were relaxed by a learned potential and then loosely by DFT, which in a few left the potential's cell as it was.", "In our tests the cohesive energies of 22 transition metals missed by 0.4 eV per atom on average, and a compound carries its elements' errors in proportion.", "A label such as Ba1 counts that element's sites, in the structure's order.", "The formation energy is relative to bcc Ba, antiferromagnetic bcc Cr and orthorhombic S₈.", "Our list of phases has no other structure of this formula, so none was compared.", "Without a U, the gap in r²SCAN+rVV10 of a compound with moments on an open d shell can be several times too narrow.", "r²SCAN+rVV10 can choose the wrong magnetic order, or give one to a crystal that really has none."], "caution": "Some of these results are doubtful; see the notes after them.", "structure": {"cell": {"a": 9.053, "b": 6.699, "c": 12.032}, "sites": [["Ba", "4c", 0.0248, 0.25, 0.1696], ["Ba", "4c", 0.3641, 0.25, 0.9067], ["Cr", "4c", 0.2694, 0.25, 0.5736], ["S", "4c", 0.0074, 0.25, 0.8994], ["S", "4c", 0.1931, 0.25, 0.4026], ["S", "8d", 0.1679, 0.5074, 0.6469]], "relaxed_in": "r²SCAN+rVV10", "before_relaxation": {"source": "a calculated one from the Alexandria database", "space_group": "Pnma", "cell": {"a": 9.099, "b": 6.763, "c": 12.322}, "sites": [["Ba", "4c", 0.021, 0.25, 0.1702], ["Ba", "4c", 0.3679, 0.25, 0.9171], ["Cr", "4c", 0.272, 0.25, 0.5742], ["S", "4c", 0.0101, 0.25, 0.9045], ["S", "4c", 0.1892, 0.25, 0.4074], ["S", "8d", 0.1708, 0.5059, 0.6476]]}}, "values": {"formation_energy_eV_per_atom": -1.78, "energy_above_hull_meV_per_atom": 25, "cohesive_energy_eV_per_atom": 4.71, "band_gap_eV": 0.47, "gap_is_direct": false, "least_direct_gap_eV": 0.64, "density_g_per_cm3": 4.14, "volume_Å3_per_atom": 26.06, "magnetic_order": "ferromagnetic", "kind_of_order_is_decided_in_this_method": false, "net_moment_μB_per_formula_unit": 2.0, "dimensions_of_bonding": 3, "is_polar": false, "nearest_neighbours_Å": {"Cr–S": 2.14, "Ba–S": 3.13}, "neighbours": {"Ba1": "9 S at 3.13 to 3.46 Å", "Ba2": "11 S at 3.23 to 3.99 Å and 1 Cr at 3.68 Å", "Cr": "4 S (2 at 2.14, 1 at 2.17 and 1 at 2.18 Å) [CrS₄ tetrahedron, angles 105 to 117°]", "S1": "1 Cr at 2.18 Å and 5 Ba (4 at 3.23 to 3.46 and 1 at 3.90 Å)", "S2": "1 Cr at 2.17 Å and 5 Ba at 3.13 to 3.76 Å", "S3": "1 Cr at 2.14 Å and 5 Ba (4 at 3.23 to 3.33 and 1 at 3.99 Å)"}, "lowest_mixture_of_other_formulas": [{"formula": "BaCr2S4", "space_group": "Pmmn", "share_of_atoms": 0.5, "formation_energy_eV_per_atom": -1.484, "structure_is_by_analogy": true}, {"formula": "BaS", "space_group": "Fm-3m", "share_of_atoms": 0.357, "formation_energy_eV_per_atom": -2.448, "structure_is_from": "the Materials Project"}, {"formula": "BaS3", "space_group": "P-42_1m", "share_of_atoms": 0.143, "formation_energy_eV_per_atom": -1.321, "structure_is_from": "the Materials Project"}], "energy_above_that_mixture_meV_per_atom": 25}, "notes_on_the_results": {"notes": ["Through its 9 S, Ba1 shares faces with 8 Ba, edges with 2 Ba and 3 Cr, and corners with 6 Ba and 3 Cr. Through its 11 S, Ba2 shares faces with 10 Ba and 2 Cr, edges with 2 Cr, and corners with 10 Ba and 1 Cr. Through its 4 S, Cr shares faces with 2 Ba, edges with 5 Ba, and corners with 4 Ba.", "The magnetic order is undecided, since the lowest states are too close to rank with confidence.", "The gap depends on the order: in r²SCAN+rVV10 and on the same k-points, another state, with opposed spins and no net moment, has a gap that is 0.18 eV wider.", "The band gap is indirect, from the zone-boundary point k = (0, 0.5, 0) to Γ. Both edges of the gap belong to the majority spin. The least direct gap within one spin lies at Γ. Here k is in the reciprocal axes of the conventional cell."]}, "run_times": {"relaxation_and_ground_state": ["The learned potential PET-OMat, first guess at the structure, which DFT may not use (28 atoms): 8 s on 4 vCPUs (Intel Xeon).", "r²SCAN+rVV10 single point, 17 runs: from 9 s (28 atoms, 36 k-points, light settings) to 44 s (56 atoms, 24 k-points, spin-polarised) on 16 vCPUs (AMD EPYC), summing to 7.8 min.", "r²SCAN+rVV10 relaxation (28 atoms, 36 k-points, spin-polarised, 6 steps): 35 s on 16 vCPUs (AMD EPYC).", "r²SCAN+rVV10 single point with band energies, 2 runs (28 atoms, 48 k-points, spin-polarised): 29 s (bands at 8 k-points) and 62 s (bands at 56 k-points) on 16 vCPUs (AMD EPYC).", "Together these used 2.6 vCPU-hours."]}}